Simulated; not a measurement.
{"formula": "SrCa4Se5", "space_group": "C2/m", "property": "band gap under pressure", "method": {"name": "r²SCAN+rVV10, from cells of slightly less and more volume with the shape and atoms relaxed, at 0 K", "program": "dft", "known_error": "In our tests of r²SCAN on nine mostly stiff crystals without moments, the gap's dE/d ln V was on average 1.0 eV from the measured one and its dE/dP 7 meV per GPa, though a soft crystal's error per GPa can be many times that."}, "notes": ["The remaining notes are on the crystal's structure and ground state.", "The gap in r²SCAN+rVV10 is typically 20 to 30% too narrow, by our tests."], "structure": {"cell": {"a": 14.016, "b": 4.225, "c": 10.356, "beta": 119.49}, "sites": [["Sr", "2a", 0, 0, 0], ["Ca", "4i", 0.2005, 0, 0.7968], ["Ca", "4i", 0.4012, 0, 0.5994], ["Se", "2c", 0, 0, 0.5], ["Se", "4i", 0.203, 0, 0.3069], ["Se", "4i", 0.3953, 0, 0.1047]], "relaxed_in": "r²SCAN+rVV10", "starting_structure": "a calculated one from the Alexandria database"}, "values": {"gap_slope_with_pressure_meV_per_GPa": -45.5, "gap_slope_with_log_volume_eV": 2.37, "least_direct_gap_slope_with_log_volume_eV": 1.43, "hydrostatic_bulk_modulus_GPa": 52.2}, "ground_state": {"method": "r²SCAN+rVV10", "program": "dft", "energy_above_hull_meV_per_atom": 9, "band_gap_eV": 2.47, "magnetic_order": "none"}, "notes_on_the_results": {"notes": ["With 2% less and more volume (steps of 0.02 in ln V), and the shape and atoms relaxed, the pressure changes by +1.09 and −1.00 GPa, which is a bulk modulus of 52.2 GPa. Each 1% of volume changes a by 0.33%, b by 0.34% and c by 0.33%, and the angles too.", "The r²SCAN+rVV10 gap changes by −49 meV when squeezed and by +46 meV when stretched, so dE/d ln V is 2.37 eV and dE/dP is −45.5 meV per GPa.", "The least direct gap changes by −30 meV when squeezed and by +28 meV when stretched, so its dE/d ln V is 1.43 eV and its dE/dP is −27.4 meV per GPa."]}, "run_times": {"this_property": ["r²SCAN+rVV10 relaxation in a fixed cell, 7 runs (10 atoms, 144 k-points): from 12 s (1 step) to 22 s (3 steps) on 16 vCPUs (AMD EPYC), summing to 1.8 min.", "r²SCAN+rVV10 single point with band energies, 3 runs (10 atoms, 36 k-points, bands at 60 k-points): 6 to 11 s each on 16 vCPUs (AMD EPYC), summing to 27 s.", "Together these used 37 vCPU-minutes."]}}